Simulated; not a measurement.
{"formula": "HfTi3P", "space_group": "Pnma", "property": "electric field gradients and quadrupole couplings", "method": {"name": "r²SCAN", "program": "dft", "known_error": "In our tests on 74 crystals, none a known magnet or with a U, 83 quadrupole couplings lay typically 10% from the measured ones, but small ones can be far off, and in four salts with nearly degenerate d orbitals Fe's Mössbauer splittings were mostly 1.6 to 3 times too large."}, "notes": ["The gradients are for atoms at rest. Vzz is the tensor's principal value of largest size. A coupling is the size of eQVzz/h, for the isotope's tabulated quadrupole moment Q (Stone, IAEA, INDC(NDS)-0833, 2021). A site's number counts its element's sites in the structure's order.", "Spin–orbit coupling is left out, which can move the gradients at and beside Hf. In our tests it moved some heavy elements' by next to nothing, and Bi's in Bi₂Se₃ by over half.", "The gradients are those of the magnetic state, whose order, uneven filling of the orbitals or slight distortion can give a site a gradient or an asymmetry that the structure's symmetry forbids. Where it makes a site's atoms differ, the largest is given. An NQR line leaves out the hyperfine field of that order, which would split it.", "The remaining notes are on the crystal's structure and ground state.", "r²SCAN can give a metal moments that are too large, or that the real one lacks, and can choose the wrong order."], "caution": "Some of these results are doubtful; see the notes after them.", "structure": {"cell": {"a": 8.522, "b": 3.43, "c": 11.638}, "sites": [["Hf", "4c", 0.1692, 0.25, 0.0116], ["Ti", "4c", 0.0643, 0.25, 0.4181], ["Ti", "4c", 0.3398, 0.25, 0.2918], ["Ti", "4c", 0.411, 0.25, 0.7252], ["P", "4c", 0.1431, 0.25, 0.6299]], "relaxed_in": "r²SCAN", "starting_structure": "a calculated one from the Alexandria database"}, "values": {"sites": {"Hf": {"Vzz_1e21_V_per_m2": -4.84, "asymmetry": 0.87, "isotope": "177Hf", "quadrupole_coupling_size_MHz": 394, "highest_NQR_line_MHz": 77.6}, "Ti1": {"Vzz_1e21_V_per_m2": -2.09, "asymmetry": 0.43, "Vzz_axis": "towards a neighbouring P", "isotope": "49Ti", "quadrupole_coupling_size_MHz": 12.5, "highest_NQR_line_MHz": 2.62}, "Ti2": {"Vzz_1e21_V_per_m2": -2.3, "asymmetry": 0.6, "Vzz_axis": "at 45° to its shortest bond (to P)", "isotope": "49Ti", "quadrupole_coupling_size_MHz": 13.7, "highest_NQR_line_MHz": 2.83}, "Ti3": {"Vzz_1e21_V_per_m2": -0.72, "asymmetry": 0.24, "Vzz_axis": "along b", "isotope": "49Ti", "quadrupole_coupling_size_MHz": 4.28, "highest_NQR_line_MHz": 0.912}, "P": {"Vzz_1e21_V_per_m2": 0.78, "asymmetry": 0.84}}}, "ground_state": {"method": "r²SCAN", "program": "dft", "energy_above_hull_meV_per_atom": 70, "magnetic_order": "antiferromagnetic"}, "notes_on_the_results": {"notes": ["At Hf and P, a coarser mesh of k-points may change the gradient by up to a quarter, or by 0.04 × 10²¹ V/m² where it is small.", "Where the asymmetry is near 1, Vzz's sign and axis say little.", "The remaining notes are on the crystal's structure and ground state.", "A non-collinear magnetic order, of which none was calculated, is likely to be lower."]}, "run_times": {"this_property": ["r²SCAN single point with electric field gradients, 2 runs (40 atoms, spin-polarised): 3.4 min (72 k-points) and 6.3 min (162 k-points) on 16 vCPUs (Intel Xeon)."]}}